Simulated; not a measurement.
{"step": "Ru(cymene)(chd)* + O* → Ru(cyclo[CH2CHCHCHCHCH])(cymene)* + OH*", "covered_by": "O*, 10 in the cell, or 5.9 a nm²", "abbreviations": {"cymene": "p-cymene, C10H14", "chd": "1,3-cyclohexadiene, C6H8"}, "face": "Ru(10-15)", "about": "Part of a network of reactions for the thermal atomic layer deposition of Ru on itself. The slab was cut from the crystal at rev-vdW-DF2's lattice (a = 2.711, c = 4.276 Å), and is 7.2 Å thick, with its lowest 50% of atoms held. It has narrow (0001) terraces, between steps of both close-packed sorts. In rev-vdW-DF2's tests of this slab with Cl, CO and an adatom, a finer k-mesh than the energies' moved an energy of adsorption by up to 0.01 eV (0.6%), a wider cell (where the site was the same) by 0.01 eV (0.6%), and more held layers by 0.13 eV (7.0%), where the percentages are of those energies' mean size.", "method": "Plane-wave PAW DFT in our DFT code. rev-vdW-DF2 made the structures and vibrations, from starts that learned potentials proposed, and r²SCAN+rVV10, optB88-vdW and RPBE are single points on those structures. optB88-vdW is close kin to rev-vdW-DF2, so their agreement shows little. RPBE has no dispersion, so it binds large fragments too weakly, to the slab and to each other. A star marks what is adsorbed. Energies are electronic, with no zero-point energy unless they say so. PET-MAD ran with D3 dispersion. The slab is Ru100, with its lowest 50 atoms held, in a cell of 1.69 nm² by 25 Å, with a dipole correction. Its k-mesh is 2×2 shifted for structures and 2×2 shifted for energies, which are extrapolated from a Gaussian smearing of 0.2 eV. Each energy had a search for lower electronic states. rev-vdW-DF2's also tested for a magnet, and the other methods have spin only where it found one. In a bond or a structure the slab's atoms are marked (s) and the layer's (l), and z is from the slab's highest atom under the layer alone. Atoms count as bonded within 1.22 times the sum of their covalent radii plus 0.1 Å, and hollows of different stacking aren't told apart. Wavenumbers are with the slab held still, so by the reduced mass the stretch of a bond to one of its atoms is too low, by up to about half where that atom is much the lighter. The layer is held still too, so the stretch of a heavy atom's bond to one of its light atoms can be several times too low. The layer's copies are spectators, and whatever the equation names is added to them. Every structure has that same count, which stay whole on the slab but are arranged anew, and its energy is taken against the layer alone, as its own search arranged it, which needn't be the lowest way. What is added can squeeze the spectators into the rest of a small cell, which can cost more than on a wide face at this coverage. Only a metal atom that is added, bare or in a complex, may bond to spectators, and not if one of its ligands is their like. Any other bond to one counts as another species, and so as another step. Whether such a layer would form, or last at a process's temperature, isn't tested here. Each reactant and product is at its lowest found, in a cell of its own with the whole layer. But Ru(cymene)(chd)* was sought by landing the free molecule, so a lower form may lie behind a barrier. A path may pass through such a form, and the values still count from the given one.", "the_layer_alone_in_rev-vdW-DF2": {"copies_by_their_bonds": {"O to 3 Ru": 8, "O to 2 Ru": 2}}, "search": "The learned potential PET-MAD began 18 scans and 40 guesses with the bonds half made, tried tops in 64 further arrangements of the spectators, and refined the lowest. A further search put DFT's top on the clean face among the spectators. Another search began from a low pose of Ru(cymene)(chd)* that DFT had relaxed. DFT tried only the lowest few paths, and a lower one may exist. Moves between sites, of the spectators too, are taken to be faster than the step.", "known_errors": ["Against 15 barriers of small molecules on Ru, Rh, Ir and NiAl, derived from measurements (three are those of functionals that match molecular beams, one of them RPBE), the mean absolute error was 0.41 eV (46% of the mean size) in rev-vdW-DF2, 0.50 (55%) in r²SCAN+rVV10, 0.35 (39%) in optB88-vdW and 0.16 (18%) in RPBE. On average rev-vdW-DF2 put the 7 from the gas 0.56 eV (77%) too low, the 5 splittings on the surface 0.29 eV (31%) too low and the 3 recombinations 0.28 eV (22%) too high. In rev-vdW-DF2, 29 differences between them of over 0.2 eV (0.87 on average) were 58% off, and 86% had the right sign. So rev-vdW-DF2 missed our pass mark (0.2 eV and 25%, with differences under 50% off and 85% right in sign). RPBE met it. Trends between faces are barely tested. No measured case had a halogen, a precursor or a large ligand, or was on Mo or a silicide.", "In all 26 whole reactions that were checked against tabulated enthalpies (of metal halides, carbonyls and RuO₄), all four methods put the way from the gaseous precursor to the film too far uphill, by a mean 1.6 to 1.9 eV a molecule (47% to 57% of the mean size). Their spread doesn't show this error, and how it's shared among the steps is unknown.", "That check is of clean faces. Among spectators only two values were checked, water's binding among O on Ru and CO's barrier to burning among O on Rh (with 0.44 of a layer, against the measured 0.5), and the mean absolute error was 0.18 eV (20% of the mean size) in rev-vdW-DF2, 0.33 (37%) in r²SCAN+rVV10, 0.18 (21%) in optB88-vdW and 0.27 (30%) in RPBE. These are too few for a pass.", "A lower arrangement may exist. A fragment that is no step's reactant has seldom had such a start.", "Of 161 random states and tops on covered faces, a search twice as long from another seed found one lower by over 0.1 eV for 29 (18%), by 1.12 eV at most, and only a higher one for 25. It found one for 1 of the 2 that had none.", "In 14 random cases with no spin in the narrower cells, VASP's r²SCAN+rVV10 gave the saddles' heights over their two ends within 0.008 eV of this program's on average (1.0% of their mean size), and 0.04 eV at worst."], "outcome": "The top is a saddle that was converged on DFT's forces, with a negative curvature along its mode. DFT relaxations from its two sides gave the structures before and after it. Those could stop at 0.05 eV/Å, so either may be a shelf and no true minimum.", "top_above_the_reactants_eV": {"covered": {"rev-vdW-DF2": 1.53, "r²SCAN+rVV10": 1.4, "optB88-vdW": 1.59, "RPBE": 1.75, "range": "0.35 eV, 22% of their mean size (0.19 eV without RPBE)"}, "clean": {"rev-vdW-DF2": 1.33, "r²SCAN+rVV10": 1.36, "optB88-vdW": 1.41, "RPBE": 1.5}}, "rise_of_the_top_from_the_clean_face_eV": {"rev-vdW-DF2": 3.43, "r²SCAN+rVV10": 3.55, "optB88-vdW": 3.24, "RPBE": 4.01, "range": "0.77 eV, 22% of their mean size (0.31 eV without RPBE)", "signs": "agree"}, "rates": {"about": "By transition-state theory, at kT/h over the highest in free energy of the top and the two sides, with no tunnelling, diffusion or count of equivalent paths. Where two fragments meet, a constant is per site, and is to be multiplied by both coverages. The adsorbate's atoms vibrate harmonically on a rigid slab, with imaginary modes and those under 50 cm⁻¹ raised to that, which understates the entropy of what is loosely bound. They leave out the layer's own vibrations and the entropy of its arrangements. The products apart have no energy here, so no rise to them is counted.", "°C": [200, 300, 400], "forward": {"rev-vdW-DF2_zero_point_change_to_the_top_eV": -0.14, "rev-vdW-DF2_prefactor_over_the_top_at_300_°C_per_s": "7.2e+12", "log10_rate_constant_per_s": {"rev-vdW-DF2": [-2.0, 0.6, 2.5], "r²SCAN+rVV10": [-0.7, 1.7, 3.4], "optB88-vdW": [-2.7, 0.1, 2.0], "RPBE": [-4.4, -1.4, 0.8], "range": [3.7, 3.1, 2.6], "range_without_RPBE": [2.0, 1.6, 1.4]}}}, "in_rev-vdW-DF2": {"apart": {"Ru(cymene)(chd)*": "Ru to 5 Ru; C to 1 Ru (×8); C to 2 Ru", "O*": "O to 3 Ru"}, "along_the_path": {"before": {"eV_against_the_top_on_the_structures_mesh": -0.66, "parting_C32–H34_Å": 1.17, "forming_H34–O40_Å": 2.3, "bonded": "Ru to 5 Ru; C to 1 Ru (×10); H to 1 Ru; O to 3 Ru"}, "top": {"eV_against_the_top_on_the_structures_mesh": 0.0, "parting_C32–H34_Å": 1.36, "forming_H34–O40_Å": 1.37, "bonded": "Ru to 5 Ru; C to 1 Ru (×10); O to 2 Ru"}, "after": {"eV_against_the_top_on_the_structures_mesh": -0.77, "parting_C32–H34_Å": 2.15, "forming_H34–O40_Å": 0.97, "bonded": "Ru to 5 Ru; C to 1 Ru (×10); O to 2 Ru"}}, "at_the_top": {"bonds_to_the_slab_Å": {"Ru1–Ru(s)": [2.48, 2.53, 2.62, 2.66, 2.67], "C6–Ru(s)": [2.48], "C7–Ru(s)": [2.17], "C9–Ru(s)": [2.37], "C11–Ru(s)": [2.23], "C22–Ru(s)": [2.38], "C26–Ru(s)": [2.2], "C28–Ru(s)": [2.15], "C30–Ru(s)": [2.22], "C32–Ru(s)": [2.31], "C38–Ru(s)": [2.23], "O40–Ru(s)": [2.03, 2.03]}, "own_bonds_Å": {"C2–C6": 1.51, "C6–C7": 1.42, "C7–C9": 1.44, "C9–C11": 1.47, "C11–C12": 1.54, "C12–C14": 1.53, "C12–C18": 1.54, "C11–C22": 1.43, "Ru1–C24": 2.16, "C6–C24": 1.45, "C22–C24": 1.45, "C26–C28": 1.42, "C28–C30": 1.45, "C30–C32": 1.48, "C32–H34": 1.36, "C32–C35": 1.52, "Ru1–C38": 2.43, "C26–C38": 1.5, "C35–C38": 1.53}, "bader_charge_e": -0.95, "bader_charges_e": {"Ru1": 0.25, "C2": 0.01, "C6": -0.06, "C7": -0.11, "C9": -0.15, "C11": -0.08, "C12": 0.08, "C14": 0.03, "C18": 0.02, "C22": -0.1, "C24": -0.13, "C26": -0.12, "C28": -0.12, "C30": -0.12, "C32": -0.19, "C35": 0.05, "C38": -0.19, "O40": -0.9}, "work_function_eV": {"the_layer_alone": 5.87, "with_it": 4.33}, "wavenumbers_cm-1": "1358i 56 68 92 109 113 122 126 143 157 170 172 187 197 202 206 237 246 292 309 316 322 328 342 348 363 372 383 421 427 458 469 491 520 539 552 557 580 584 651 666 745 756 758 811 817 817 826 841 855 879 890 896 900 909 938 939 955 972 982 1003 1005 1018 1034 1055 1087 1090 1093 1110 1133 1144 1150 1165 1167 1215 1238 1252 1257 1267 1281 1294 1320 1323 1348 1364 1365 1369 1375 1384 1410 1413 1423 1426 1428 1432 1437 1445 1455 1461 2594 2831 2859 2918 2926 2932 2936 2952 2981 2985 2994 2998 3018 3025 3027 3039 3039 3050 3061 3063 3094", "to_the_nearest_spectators_Å": ["H3–O(l) 2.29", "H13–O(l) 2.48", "H17–O(l) 2.56"], "structure_Å": "Ru1 0.00 0.00 0.50; C2 2.13 -1.89 2.74; H3 3.12 -2.36 2.68; H4 1.43 -2.54 2.18; H5 1.80 -1.88 3.79; C6 2.14 -0.49 2.21; C7 3.37 0.14 1.83; H8 4.32 -0.38 1.99; C9 3.36 1.52 1.42; H10 4.36 1.98 1.29; C11 2.27 2.42 1.82; C12 2.62 3.82 2.35; H13 2.92 4.46 1.49; C14 1.47 4.50 3.08; H15 1.73 5.55 3.29; H16 1.26 3.99 4.04; H17 0.54 4.52 2.49; C18 3.84 3.74 3.28; H19 4.05 4.74 3.70; H20 3.65 3.06 4.13; H21 4.75 3.41 2.77; C22 1.06 1.77 2.20; H23 0.25 2.37 2.61; C24 0.97 0.33 2.39; H25 0.24 -0.02 3.14; C26 -3.53 -0.11 1.77; H27 -3.71 0.92 2.08; C28 -4.50 -1.11 2.04; H29 -5.48 -0.84 2.46; C30 -4.14 -2.51 1.92; H31 -4.93 -3.23 2.15; C32 -2.74 -2.90 2.19; H33 -2.68 -3.72 2.92; H34 -1.91 -3.60 1.38; C35 -1.80 -1.74 2.47; H36 -1.93 -1.41 3.53; H37 -0.76 -2.08 2.36; C38 -2.12 -0.56 1.54; H39 -1.49 0.35 1.80; O40 -0.74 -4.22 1.01; Ru(s) -0.73 1.30 -1.66; Ru(s) 0.62 -1.12 -1.63; Ru(s) -2.05 -0.95 -0.65; Ru(s) 1.17 2.31 -0.12; Ru(s) 2.58 -0.02 -0.19; Ru(s) -4.58 -0.71 -0.07; Ru(s) -3.33 -3.22 -0.02; Ru(s) -0.75 -3.31 -0.81; Ru(s) -1.87 -5.54 -0.05; O(l) 4.52 -3.50 1.28; O(l) 5.13 4.55 0.36; O(l) 0.46 6.46 0.82"}}, "notes": ["Some of the clean face's values are from a cell of another width."], "doubts": ["Some of these results are doubtful; see the notes after them."], "notes_on_the_results": {"doubts": ["Ru(cymene)(chd)* has a ring that lies on the surface, and holds its Ru by only one carbon, so it's well on the way to splitting.", "In rev-vdW-DF2 1 of 9 starts of Ru(cymene)(chd)* didn't stay as they were. The lowest of those became Ru(chd)* + cymene*, 0.35 eV above the given state, which may be short-lived.", "On PET-MAD 12 of 56 starts of Ru(cymene)(chd)* broke up, so it may split where it reaches the slab, as most of those starts put it in a ready hole in the layer. Its state is only the lowest that stayed whole.", "Ru(cymene)(chd)* on the clean face has a ring that lies on the slab, and holds its Ru by only one carbon, so it's well on the way to splitting."]}, "run_times": ["a search for a fragment's layers with the learned potential PET-MAD (140 atoms): 4,876 s on 16 vCPUs (AMD EPYC).", "anneals by molecular dynamics, and relaxations with a learned potential, and not DFT (110 atoms): 48 s on one shared H100.", "relaxations with a learned potential, and not DFT (110 atoms): 1 s on one shared H100.", "rev-vdW-DF2 relaxation of a slab in our DFT code, 5 runs (110 atoms): 116 to 201 s each on 16 vCPUs (AMD EPYC).", "rev-vdW-DF2 single point on a slab in our DFT code, with a search for lower electronic states, 4 runs (110 to 150 atoms): 81 to 2,201 s each on 16 vCPUs (AMD EPYC, Intel Xeon).", "a search for a fragment's poses with the learned potential PET-MAD (139 atoms): 2,611 s on 16 vCPUs (AMD EPYC).", "a search for a step's saddles with the learned potential PET-MAD, 4 runs (140 to 150 atoms): 1,507 to 2,801 s each on 16 vCPUs (AMD EPYC, Intel Xeon).", "a search for a fragment's poses among spectators with the learned potential PET-MAD (149 atoms): 2,792 s on 16 vCPUs (AMD EPYC).", "rev-vdW-DF2 search for a saddle and its ends in our DFT code, with the learned potential PET-MAD choosing the steps, 4 runs (150 atoms): 962 to 4,109 s each on 16 vCPUs (AMD EPYC, Intel Xeon).", "r²SCAN+rVV10 single point on a slab in our DFT code, with a search for lower electronic states, 2 runs (110 to 150 atoms): 335 to 505 s each on 16 vCPUs (AMD EPYC).", "optB88-vdW single point on a slab in our DFT code, with a search for lower electronic states, 2 runs (110 to 150 atoms): 96 to 127 s each on 16 vCPUs (AMD EPYC).", "RPBE single point on a slab in our DFT code, with a search for lower electronic states, 2 runs (110 to 150 atoms): 61 s each on 16 vCPUs (AMD EPYC).", "rev-vdW-DF2 force constants of an adsorbate by finite differences in our DFT code, 7 runs (150 atoms): 1,222 to 2,499 s each on 16 vCPUs (AMD EPYC, Intel Xeon)."]}